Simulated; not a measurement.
{"material": "amorphous Ti₀.₇Nb₀.₃O₁.₈₄N₀.₂ on GaN", "family": "amorphous insulators on GaN and silicon carbide", "design": {"channel": "GaN", "host": "Ti", "guest": "Nb", "share": 0.3, "nitrogen": 0.1}, "what": "one periodic stack of amorphous Ti₀.₇Nb₀.₃O₁.₈₄N₀.₂ and GaN(0001), with two interfaces", "formula": "Ga120Nb11Ti26H18N129O75", "method": "Quenched from the melt with the learned potential PET-MAD, and partly relaxed in r²SCAN with the channel's inner planes held. The barriers use this stack's line-up, HSE06 edges for the channel, and dielectric-dependent PBE0 edges for the vibrating glass. The channel is two mirrored halves, whose backs are capped with hydrogen and face each other across a gap.", "check_against_measurements": {"summary": "Barriers for holes were compared with 18 photoemission values from three groups, mostly of simple oxides on GaN. A change of insulator within one group's values was 0.63 eV off, against 1.03 eV for predicting no change, but among the metal oxides alone it was hardly better than predicting no change. Barriers for electrons failed the same check (1.6 eV off, no better than no change), and oxynitrides, the interface's own dipole and the other properties are unchecked.", "properties": {"barrier for holes": {"bar": "missed, with an error in a change of 0.63 eV, where 0.5 was allowed and predicting no change gives 1.03", "least_change_taken_as_resolved": "0.65 eV"}}, "failed": {"barrier for electrons": "an error in a change of 1.63 eV, against a bar of 0.50 and 1.60 for predicting no change"}}, "known_limit": "Against 12 measured cases on GaN and SiC, ten of this method's conduction edges were within about 0.8 eV, as often high as low. MgO's was about 3 eV too low, and that of an oxide of Al and Ti 1.5 eV too high. So a change in the barrier for electrons between insulators was no better than predicting none.", "caveats": ["By our own rule, a cell is partly crystallised if its cations' strongest Bragg peak is over half a perfect crystal's. Glassy ones have 0.15 to 0.4 of it, and some lie between.", "The hybrid's gaps of these glasses can miss those of real films by about 2 eV either way. Silica's is 9.9 eV against a measured 8.9 (Afanas'ev and Stesmans, 2000), and MgO's barriers on GaN are 2.3 eV for holes and 0.1 for electrons, against a measured 1.2 and 2.8 (Supardan and colleagues, 2019)."], "against_photoemission": "This very pair wasn't compared. In the check's TiO₂ on GaN, the insulator's conduction edge over the channel's valence edge is 0.53 eV above one group's measured value, and the barrier for holes is 0.34 eV above one group's measured value. Nitrogen moves the valence edge, and this design may miss by another amount.", "quench_ps": 14.1, "partly_crystallised": false, "strongest_bragg_peak_of_the_cations": 0.386, "barriers_ev": {"electrons": 0.754, "holes": 0.191}, "r2scan_gap_at_one_k_point_ev": 2.03, "largest_force_left_ev_angstrom": 0.466, "structure_from_learned_potential": {"lattice_angstrom": [[9.567, 5.524, 0.0], [-9.567, 5.524, 0.0], [0.0, 0.0, 46.409]], "sites_fractional": [["Ga", 0.0012, 0.5025, 0.6024], ["Ga", 0.1741, 0.8347, 0.6058], ["Ga", 0.9997, 0.9984, 0.6082], ["Ga", 0.1638, 0.3342, 0.603], ["Ga", 0.3358, 0.6662, 0.6043], ["Ga", 0.333, 0.1666, 0.6034], ["Ga", 0.4933, 0.4944, 0.6049], ["Ga", 0.6656, 0.8296, 0.6053], ["Ga", 0.5037, 0.0061, 0.6041], ["Ga", 0.6707, 0.339, 0.605], ["Ga", 0.8346, 0.6687, 0.602], ["Ga", 0.8349, 0.1716, 0.6036], ["N", 0.1705, 0.6685, 0.5905], ["N", 0.3353, 0.0001, 0.59], ["N", 0.163, 0.1648, 0.5916], ["N", 0.3315, 0.5001, 0.5896], ["N", 0.5026, 0.8363, 0.5918], ["N", 0.5016, 0.3324, 0.5909], ["N", 0.6625, 0.6625, 0.5907], ["N", 0.8331, 0.9995, 0.5925], ["N", 0.6687, 0.1717, 0.5902], ["N", 0.8345, 0.5024, 0.5895], ["N", 0.0063, 0.8368, 0.5918], ["N", 0.9995, 0.3359, 0.5891], ["Ga", 0.1676, 0.6675, 0.5486], ["Ga", 0.3334, 0.9995, 0.5485], ["Ga", 0.1655, 0.1658, 0.5491], ["Ga", 0.3331, 0.5001, 0.5482], ["Ga", 0.5005, 0.8339, 0.5491], ["Ga", 0.5006, 0.3333, 0.5488], ["Ga", 0.6653, 0.6657, 0.5486], ["Ga", 0.8338, 0.9999, 0.5495], ["Ga", 0.6669, 0.1676, 0.5485], ["Ga", 0.8331, 0.4996, 0.548], ["Ga", 0.0021, 0.8349, 0.5492], ["Ga", 1.0, 0.3337, 0.5478], ["N", 0.0, 0.5, 0.5348], ["N", 0.1667, 0.8333, 0.5348], ["N", 0.0, 0.0, 0.5348], ["N", 0.1667, 0.3333, 0.5348], ["N", 0.3333, 0.6667, 0.5348], ["N", 0.3333, 0.1667, 0.5348], ["N", 0.5, 0.5, 0.5348], ["N", 0.6667, 0.8333, 0.5348], ["N", 0.5, 0.0, 0.5348], ["N", 0.6667, 0.3333, 0.5348], ["N", 0.8333, 0.6667, 0.5348], ["N", 0.8333, 0.1667, 0.5348], ["Ga", 0.0, 0.5, 0.4926], ["Ga", 0.1667, 0.8333, 0.4926], ["Ga", 0.0, 0.0, 0.4926], ["Ga", 0.1667, 0.3333, 0.4926], ["Ga", 0.3333, 0.6667, 0.4926], ["Ga", 0.3333, 0.1667, 0.4926], ["Ga", 0.5, 0.5, 0.4926], ["Ga", 0.6667, 0.8333, 0.4926], ["Ga", 0.5, 0.0, 0.4926], ["Ga", 0.6667, 0.3333, 0.4926], ["Ga", 0.8333, 0.6667, 0.4926], ["Ga", 0.8333, 0.1667, 0.4926], ["N", 0.1667, 0.6667, 0.4789], ["N", 0.3333, 1.0, 0.4789], ["N", 0.1667, 0.1667, 0.4789], ["N", 0.3333, 0.5, 0.4789], ["N", 0.5, 0.8333, 0.4789], ["N", 0.5, 0.3333, 0.4789], ["N", 0.6667, 0.6667, 0.4789], ["N", 0.8333, 1.0, 0.4789], ["N", 0.6667, 0.1667, 0.4789], ["N", 0.8333, 0.5, 0.4789], ["N", 0.0, 0.8333, 0.4789], ["N", 1.0, 0.3333, 0.4789], ["Ga", 0.1667, 0.6667, 0.4367], ["Ga", 0.3333, 1.0, 0.4367], ["Ga", 0.1667, 0.1667, 0.4367], ["Ga", 0.3333, 0.5, 0.4367], ["Ga", 0.5, 0.8333, 0.4367], ["Ga", 0.5, 0.3333, 0.4367], ["Ga", 0.6667, 0.6667, 0.4367], ["Ga", 0.8333, 1.0, 0.4367], ["Ga", 0.6667, 0.1667, 0.4367], ["Ga", 0.8333, 0.5, 0.4367], ["Ga", 0.0, 0.8333, 0.4367], ["Ga", 1.0, 0.3333, 0.4367], ["N", 0.0, 0.5, 0.4229], ["N", 0.1667, 0.8333, 0.4229], ["N", 0.0, 0.0, 0.4229], ["N", 0.1667, 0.3333, 0.4229], ["N", 0.3333, 0.6667, 0.4229], ["N", 0.3333, 0.1667, 0.4229], ["N", 0.5, 0.5, 0.4229], ["N", 0.6667, 0.8333, 0.4229], ["N", 0.5, 0.0, 0.4229], ["N", 0.6667, 0.3333, 0.4229], ["N", 0.8333, 0.6667, 0.4229], ["N", 0.8333, 0.1667, 0.4229], ["Ga", 0.0, 0.5, 0.3807], ["Ga", 0.1667, 0.8333, 0.3807], ["Ga", 0.0, 0.0, 0.3807], ["Ga", 0.1667, 0.3333, 0.3807], ["Ga", 0.3333, 0.6667, 0.3807], ["Ga", 0.3333, 0.1667, 0.3807], ["Ga", 0.5, 0.5, 0.3807], ["Ga", 0.6667, 0.8333, 0.3807], ["Ga", 0.5, 0.0, 0.3807], ["Ga", 0.6667, 0.3333, 0.3807], ["Ga", 0.8333, 0.6667, 0.3807], ["Ga", 0.8333, 0.1667, 0.3807], ["N", 0.1667, 0.6667, 0.3669], ["N", 0.3333, 1.0, 0.3669], ["N", 0.1667, 0.1667, 0.3669], ["N", 0.3333, 0.5, 0.3669], ["N", 0.5, 0.8333, 0.3669], ["N", 0.5, 0.3333, 0.3669], ["N", 0.6667, 0.6667, 0.3669], ["N", 0.8333, 1.0, 0.3669], ["N", 0.6667, 0.1667, 0.3669], ["N", 0.8333, 0.5, 0.3669], ["N", 0.0, 0.8333, 0.3669], ["N", 1.0, 0.3333, 0.3669], ["H", 0.3333, 1.0, 0.345], ["H", 0.1667, 0.1667, 0.345], ["H", 0.3333, 0.5, 0.345], ["H", 0.5, 0.8333, 0.345], ["H", 0.6667, 0.6667, 0.345], ["H", 0.6667, 0.1667, 0.345], ["H", 0.8333, 0.5, 0.345], ["H", 0.0, 0.8333, 0.345], ["H", 1.0, 0.3333, 0.345], ["Ga", 0.0031, 0.5041, 0.0067], ["Ga", 0.1688, 0.8455, 0.9992], ["Ga", 0.0011, 0.0061, 0.0025], ["Ga", 0.174, 0.3392, 0.999], ["Ga", 0.3385, 0.6698, 0.9987], ["Ga", 0.3337, 0.1709, 0.0034], ["Ga", 0.5028, 0.4991, 0.9971], ["Ga", 0.6689, 0.8363, 0.0024], ["Ga", 0.498, 0.0013, 0.9992], ["Ga", 0.6661, 0.3386, 0.0011], ["Ga", 0.8387, 0.6744, 0.9996], ["Ga", 0.8357, 0.169, 0.9994], ["N", 0.1708, 0.6745, 0.0116], ["N", 0.3354, 0.0026, 0.0149], ["N", 0.1667, 0.1731, 0.0148], ["N", 0.3397, 0.5057, 0.0135], ["N", 0.5002, 0.8367, 0.0137], ["N", 0.5014, 0.3382, 0.0152], ["N", 0.6683, 0.6664, 0.0127], ["N", 0.8334, 0.0046, 0.0155], ["N", 0.6676, 0.1699, 0.0121], ["N", 0.8375, 0.5065, 0.0142], ["N", 0.0023, 0.838, 0.015], ["N", 0.0036, 0.3367, 0.0131], ["Ga", 0.1696, 0.6699, 0.056], ["Ga", 0.3339, 0.0001, 0.0564], ["Ga", 0.1666, 0.1678, 0.0565], ["Ga", 0.3351, 0.5008, 0.0553], ["Ga", 0.4998, 0.8339, 0.0559], ["Ga", 0.5001, 0.3349, 0.0565], ["Ga", 0.6662, 0.6655, 0.0554], ["Ga", 0.8334, 0.0005, 0.0567], ["Ga", 0.6664, 0.1665, 0.0553], ["Ga", 0.8326, 0.5011, 0.0568], ["Ga", 0.0004, 0.8337, 0.0564], ["Ga", 0.0007, 0.3318, 0.0563], ["N", 0.0, 0.5, 0.0698], ["N", 0.1667, 0.8333, 0.0698], ["N", 0.0, 0.0, 0.0698], ["N", 0.1667, 0.3333, 0.0698], ["N", 0.3333, 0.6667, 0.0698], ["N", 0.3333, 0.1667, 0.0698], ["N", 0.5, 0.5, 0.0698], ["N", 0.6667, 0.8333, 0.0698], ["N", 0.5, 0.0, 0.0698], ["N", 0.6667, 0.3333, 0.0698], ["N", 0.8333, 0.6667, 0.0698], ["N", 0.8333, 0.1667, 0.0698], ["Ga", 0.0, 0.5, 0.1119], ["Ga", 0.1667, 0.8333, 0.1119], ["Ga", 0.0, 0.0, 0.1119], ["Ga", 0.1667, 0.3333, 0.1119], ["Ga", 0.3333, 0.6667, 0.1119], ["Ga", 0.3333, 0.1667, 0.1119], ["Ga", 0.5, 0.5, 0.1119], ["Ga", 0.6667, 0.8333, 0.1119], ["Ga", 0.5, 0.0, 0.1119], ["Ga", 0.6667, 0.3333, 0.1119], ["Ga", 0.8333, 0.6667, 0.1119], ["Ga", 0.8333, 0.1667, 0.1119], ["N", 0.1667, 0.6667, 0.1257], ["N", 0.3333, 1.0, 0.1257], ["N", 0.1667, 0.1667, 0.1257], ["N", 0.3333, 0.5, 0.1257], ["N", 0.5, 0.8333, 0.1257], ["N", 0.5, 0.3333, 0.1257], ["N", 0.6667, 0.6667, 0.1257], ["N", 0.8333, 1.0, 0.1257], ["N", 0.6667, 0.1667, 0.1257], ["N", 0.8333, 0.5, 0.1257], ["N", 0.0, 0.8333, 0.1257], ["N", 1.0, 0.3333, 0.1257], ["Ga", 0.1667, 0.6667, 0.1679], ["Ga", 0.3333, 1.0, 0.1679], ["Ga", 0.1667, 0.1667, 0.1679], ["Ga", 0.3333, 0.5, 0.1679], ["Ga", 0.5, 0.8333, 0.1679], ["Ga", 0.5, 0.3333, 0.1679], ["Ga", 0.6667, 0.6667, 0.1679], ["Ga", 0.8333, 1.0, 0.1679], ["Ga", 0.6667, 0.1667, 0.1679], ["Ga", 0.8333, 0.5, 0.1679], ["Ga", 0.0, 0.8333, 0.1679], ["Ga", 1.0, 0.3333, 0.1679], ["N", 0.0, 0.5, 0.1817], ["N", 0.1667, 0.8333, 0.1817], ["N", 0.0, 0.0, 0.1817], ["N", 0.1667, 0.3333, 0.1817], ["N", 0.3333, 0.6667, 0.1817], ["N", 0.3333, 0.1667, 0.1817], ["N", 0.5, 0.5, 0.1817], ["N", 0.6667, 0.8333, 0.1817], ["N", 0.5, 0.0, 0.1817], ["N", 0.6667, 0.3333, 0.1817], ["N", 0.8333, 0.6667, 0.1817], ["N", 0.8333, 0.1667, 0.1817], ["Ga", 0.0, 0.5, 0.2239], ["Ga", 0.1667, 0.8333, 0.2239], ["Ga", 0.0, 0.0, 0.2239], ["Ga", 0.1667, 0.3333, 0.2239], ["Ga", 0.3333, 0.6667, 0.2239], ["Ga", 0.3333, 0.1667, 0.2239], ["Ga", 0.5, 0.5, 0.2239], ["Ga", 0.6667, 0.8333, 0.2239], ["Ga", 0.5, 0.0, 0.2239], ["Ga", 0.6667, 0.3333, 0.2239], ["Ga", 0.8333, 0.6667, 0.2239], ["Ga", 0.8333, 0.1667, 0.2239], ["N", 0.1667, 0.6667, 0.2376], ["N", 0.3333, 1.0, 0.2376], ["N", 0.1667, 0.1667, 0.2376], ["N", 0.3333, 0.5, 0.2376], ["N", 0.5, 0.8333, 0.2376], ["N", 0.5, 0.3333, 0.2376], ["N", 0.6667, 0.6667, 0.2376], ["N", 0.8333, 1.0, 0.2376], ["N", 0.6667, 0.1667, 0.2376], ["N", 0.8333, 0.5, 0.2376], ["N", 0.0, 0.8333, 0.2376], ["N", 1.0, 0.3333, 0.2376], ["H", 0.3333, 1.0, 0.2596], ["H", 0.1667, 0.1667, 0.2596], ["H", 0.3333, 0.5, 0.2596], ["H", 0.5, 0.8333, 0.2596], ["H", 0.6667, 0.6667, 0.2596], ["H", 0.6667, 0.1667, 0.2596], ["H", 0.8333, 0.5, 0.2596], ["H", 0.0, 0.8333, 0.2596], ["H", 1.0, 0.3333, 0.2596], ["O", 0.6781, 0.8372, 0.6961], ["O", 0.847, 0.3723, 0.6862], ["O", 0.854, 0.1636, 0.96], ["O", 0.5109, 0.3764, 0.7587], ["O", 0.8797, 0.7188, 0.9605], ["O", 0.4174, 0.2723, 0.8048], ["Nb", 0.9644, 0.6815, 0.7258], ["O", 0.6733, 0.3974, 0.9646], ["N", 0.1321, 0.2349, 0.804], ["O", 0.7907, 0.4346, 0.9144], ["Nb", 0.9936, 0.0566, 0.7845], ["O", 0.8952, 0.9357, 0.9149], ["Ti", 0.8605, 0.44, 0.7854], ["O", 0.8222, 0.6509, 0.6924], ["O", 0.554, 0.2778, 0.8618], ["Ti", 0.2774, 0.4274, 0.8642], ["Nb", 0.8189, 0.8105, 0.67], ["O", 0.345, 0.6562, 0.6444], ["Nb", 0.0037, 0.8698, 0.9387], ["Ti", 0.2465, 0.1775, 0.8245], ["Ti", 0.268, 0.6589, 0.8834], ["O", 0.0044, 0.5298, 0.6423], ["O", 0.501, 0.8209, 0.8143], ["O", 0.4255, 0.4392, 0.6414], ["O", 0.841, 0.518, 0.8555], ["O", 0.0431, 0.6538, 0.6895], ["O", 0.8317, 0.2761, 0.8699], ["O", 0.8347, 0.7245, 0.7461], ["O", 0.0946, 0.0186, 0.7551], ["Ti", 0.1313, 0.4038, 0.7987], ["O", 0.0205, 0.7638, 0.9064], ["O", 0.3525, 0.672, 0.9585], ["O", 0.7019, 0.3708, 0.6451], ["O", 0.274, 0.8699, 0.7996], ["O", 0.2946, 0.4825, 0.7757], ["O", 0.8615, 0.8766, 0.7985], ["Ti", 0.3593, 0.072, 0.9393], ["Ti", 0.1932, 0.9403, 0.7689], ["Ti", 0.5787, 0.6398, 0.8894], ["O", 0.763, 0.5223, 0.7948], ["O", 0.3355, 0.1755, 0.9647], ["O", 0.5202, 0.0448, 0.6434], ["Nb", 0.9831, 0.3262, 0.6709], ["O", 0.9853, 0.006, 0.9633], ["Ti", 0.4658, 0.8478, 0.9315], ["O", 0.206, 0.379, 0.9605], ["O", 0.044, 0.5537, 0.8125], ["O", 0.842, 0.2166, 0.642], ["Ti", 0.5276, 0.6819, 0.8304], ["Ti", 0.86, 0.5322, 0.6643], ["O", 0.8345, 0.6687, 0.6419], ["Nb", 0.4463, 0.4561, 0.7858], ["O", 0.9243, 0.5295, 0.7467], ["Ti", 0.6531, 0.1889, 0.6687], ["O", 0.1413, 0.0115, 0.8068], ["N", 0.2548, 0.2454, 0.8631], ["Nb", 0.3405, 0.5078, 0.9351], ["N", 0.3251, 0.8262, 0.9065], ["Nb", 0.7967, 1.0, 0.9384], ["O", 0.5039, 0.7046, 0.9174], ["N", 0.7165, 0.6095, 0.905], ["Ti", 0.0915, 0.0752, 0.6825], ["Ti", 0.4982, 0.7457, 0.6757], ["O", 0.8338, 0.088, 0.7994], ["Ti", 0.3704, 0.1903, 0.8822], ["Ti", 0.2071, 0.6824, 0.6694], ["Ti", 0.1102, 0.7462, 0.8194], ["O", 0.3649, 0.7951, 0.6891], ["Ti", 0.8133, 0.7067, 0.7839], ["N", 0.4076, 0.6362, 0.863], ["O", 0.9279, 0.9366, 0.7025], ["O", 0.9323, 0.1151, 0.7491], ["O", 0.1283, 0.4163, 0.8415], ["O", 0.4991, 0.4932, 0.9566], ["O", 0.3078, 0.1256, 0.6419], ["O", 0.0547, 0.8089, 0.8508], ["N", 0.4895, 0.2306, 0.9174], ["O", 0.6447, 0.9824, 0.9171], ["O", 0.9812, 0.3489, 0.7756], ["Nb", 0.1962, 0.8791, 0.8804], ["O", 0.9709, 0.1808, 0.6928], ["O", 0.3144, 0.0424, 0.8552], ["O", 0.1411, 0.8128, 0.7392], ["O", 0.4391, 0.5838, 0.6907], ["O", 0.5394, 0.1181, 0.8097], ["O", 0.7059, 0.0879, 0.6907], ["O", 0.1665, 0.892, 0.9604], ["O", 0.2382, 0.2635, 0.6859], ["O", 0.6684, 0.7184, 0.8541], ["O", 0.1309, 0.3364, 0.6421], ["O", 0.811, 0.3256, 0.8192], ["Ti", 0.3019, 0.4266, 0.6677], ["O", 0.7099, 0.2735, 0.7672], ["Ti", 0.5179, 0.2208, 0.7763], ["Ti", 0.9539, 0.4392, 0.8511], ["N", 0.2281, 0.4808, 0.9017], ["O", 0.2251, 0.8339, 0.6449], ["O", 0.6556, 0.7902, 0.6452], ["O", 0.4588, 0.9789, 0.9593], ["O", 0.6765, 0.8593, 0.963], ["Ti", 0.8032, 0.1557, 0.7685], ["Nb", 0.6166, 0.4237, 0.9285], ["Nb", 0.6618, 0.2087, 0.8478], ["O", 0.3777, 0.0755, 0.7599], ["O", 0.5001, 0.1613, 0.6873], ["O", 0.5632, 0.0196, 0.8568], ["O", 0.4061, 0.4765, 0.8268], ["N", 0.228, 0.0285, 0.9077], ["N", 0.9703, 0.9666, 0.6492], ["Ti", 0.4356, 0.9293, 0.826], ["O", 0.5994, 0.6368, 0.7912], ["O", 0.0083, 0.7562, 0.7895], ["O", 0.1941, 0.9935, 0.6902], ["O", 0.2775, 0.7902, 0.8503], ["Ti", 0.7909, 0.0193, 0.7138], ["Ti", 0.3437, 0.0279, 0.6665], ["Ti", 0.8666, 0.5857, 0.8919], ["O", 0.6835, 0.0148, 0.7437], ["O", 0.4464, 0.4518, 0.9018], ["O", 0.0723, 0.5836, 0.878], ["O", 0.156, 0.4897, 0.6834]]}, "structure_after_r2scan": {"lattice_angstrom": [[9.567, 5.524, 0.0], [-9.567, 5.524, 0.0], [0.0, 0.0, 46.409]], "sites_fractional": [["Ga", 0.9998, 0.4997, 0.6027], ["Ga", 0.1724, 0.8315, 0.606], ["Ga", 0.9979, 0.9947, 0.6081], ["Ga", 0.1623, 0.3315, 0.6032], ["Ga", 0.3341, 0.6635, 0.6044], ["Ga", 0.3309, 0.1635, 0.6038], ["Ga", 0.491, 0.4911, 0.6051], ["Ga", 0.664, 0.8264, 0.6054], ["Ga", 0.5019, 0.0032, 0.6041], ["Ga", 0.6689, 0.3358, 0.605], ["Ga", 0.8329, 0.6653, 0.6022], ["Ga", 0.8333, 0.1685, 0.6035], ["N", 0.169, 0.6657, 0.5906], ["N", 0.3334, 0.9973, 0.5901], ["N", 0.1617, 0.1624, 0.5916], ["N", 0.3298, 0.4974, 0.5897], ["N", 0.5012, 0.8336, 0.5918], ["N", 0.4996, 0.3293, 0.591], ["N", 0.661, 0.6594, 0.5908], ["N", 0.8316, 0.9966, 0.5924], ["N", 0.6672, 0.1689, 0.5902], ["N", 0.8334, 0.4995, 0.5896], ["N", 0.0047, 0.8334, 0.5917], ["N", 0.9981, 0.3335, 0.5892], ["Ga", 0.1674, 0.6672, 0.5487], ["Ga", 0.3332, 0.9993, 0.5487], ["Ga", 0.1654, 0.1655, 0.5492], ["Ga", 0.3329, 0.4998, 0.5484], ["Ga", 0.5003, 0.8336, 0.5492], ["Ga", 0.5003, 0.3329, 0.549], ["Ga", 0.6651, 0.6653, 0.5487], ["Ga", 0.8335, 0.9994, 0.5496], ["Ga", 0.6667, 0.1674, 0.5486], ["Ga", 0.833, 0.4994, 0.5481], ["Ga", 0.0019, 0.8345, 0.5493], ["Ga", 0.9999, 0.3336, 0.548], ["N", 0.0, 0.5, 0.5348], ["N", 0.1667, 0.8333, 0.5348], ["N", 0.0, 0.0, 0.5348], ["N", 0.1667, 0.3333, 0.5348], ["N", 0.3333, 0.6667, 0.5348], ["N", 0.3333, 0.1667, 0.5348], ["N", 0.5, 0.5, 0.5348], ["N", 0.6667, 0.8333, 0.5348], ["N", 0.5, 0.0, 0.5348], ["N", 0.6667, 0.3333, 0.5348], ["N", 0.8333, 0.6667, 0.5348], ["N", 0.8333, 0.1667, 0.5348], ["Ga", 0.0, 0.5, 0.4926], ["Ga", 0.1667, 0.8333, 0.4926], ["Ga", 0.0, 0.0, 0.4926], ["Ga", 0.1667, 0.3333, 0.4926], ["Ga", 0.3333, 0.6667, 0.4926], ["Ga", 0.3333, 0.1667, 0.4926], ["Ga", 0.5, 0.5, 0.4926], ["Ga", 0.6667, 0.8333, 0.4926], ["Ga", 0.5, 0.0, 0.4926], ["Ga", 0.6667, 0.3333, 0.4926], ["Ga", 0.8333, 0.6667, 0.4926], ["Ga", 0.8333, 0.1667, 0.4926], ["N", 0.1667, 0.6667, 0.4789], ["N", 0.3333, 1.0, 0.4789], ["N", 0.1667, 0.1667, 0.4789], ["N", 0.3333, 0.5, 0.4789], ["N", 0.5, 0.8333, 0.4789], ["N", 0.5, 0.3333, 0.4789], ["N", 0.6667, 0.6667, 0.4789], ["N", 0.8333, 1.0, 0.4789], ["N", 0.6667, 0.1667, 0.4789], ["N", 0.8333, 0.5, 0.4789], ["N", 0.0, 0.8333, 0.4789], ["N", 1.0, 0.3333, 0.4789], ["Ga", 0.1667, 0.6667, 0.4367], ["Ga", 0.3333, 1.0, 0.4367], ["Ga", 0.1667, 0.1667, 0.4367], ["Ga", 0.3333, 0.5, 0.4367], ["Ga", 0.5, 0.8333, 0.4367], ["Ga", 0.5, 0.3333, 0.4367], ["Ga", 0.6667, 0.6667, 0.4367], ["Ga", 0.8333, 1.0, 0.4367], ["Ga", 0.6667, 0.1667, 0.4367], ["Ga", 0.8333, 0.5, 0.4367], ["Ga", 0.0, 0.8333, 0.4367], ["Ga", 1.0, 0.3333, 0.4367], ["N", 0.0, 0.5, 0.4229], ["N", 0.1667, 0.8333, 0.4229], ["N", 0.0, 0.0, 0.4229], ["N", 0.1667, 0.3333, 0.4229], ["N", 0.3333, 0.6667, 0.4229], ["N", 0.3333, 0.1667, 0.4229], ["N", 0.5, 0.5, 0.4229], ["N", 0.6667, 0.8333, 0.4229], ["N", 0.5, 0.0, 0.4229], ["N", 0.6667, 0.3333, 0.4229], ["N", 0.8333, 0.6667, 0.4229], ["N", 0.8333, 0.1667, 0.4229], ["Ga", 0.0, 0.5, 0.3807], ["Ga", 0.1667, 0.8333, 0.3807], ["Ga", 0.0, 0.0, 0.3807], ["Ga", 0.1667, 0.3333, 0.3807], ["Ga", 0.3333, 0.6667, 0.3807], ["Ga", 0.3333, 0.1667, 0.3807], ["Ga", 0.5, 0.5, 0.3807], ["Ga", 0.6667, 0.8333, 0.3807], ["Ga", 0.5, 0.0, 0.3807], ["Ga", 0.6667, 0.3333, 0.3807], ["Ga", 0.8333, 0.6667, 0.3807], ["Ga", 0.8333, 0.1667, 0.3807], ["N", 0.1667, 0.6667, 0.3669], ["N", 0.3333, 1.0, 0.3669], ["N", 0.1667, 0.1667, 0.3669], ["N", 0.3333, 0.5, 0.3669], ["N", 0.5, 0.8333, 0.3669], ["N", 0.5, 0.3333, 0.3669], ["N", 0.6667, 0.6667, 0.3669], ["N", 0.8333, 1.0, 0.3669], ["N", 0.6667, 0.1667, 0.3669], ["N", 0.8333, 0.5, 0.3669], ["N", 0.0, 0.8333, 0.3669], ["N", 1.0, 0.3333, 0.3669], ["H", 0.3333, 1.0, 0.345], ["H", 0.1667, 0.1667, 0.345], ["H", 0.3333, 0.5, 0.345], ["H", 0.5, 0.8333, 0.345], ["H", 0.6667, 0.6667, 0.345], ["H", 0.6667, 0.1667, 0.345], ["H", 0.8333, 0.5, 0.345], ["H", 0.0, 0.8333, 0.345], ["H", 1.0, 0.3333, 0.345], ["Ga", 0.0014, 0.5022, 0.0061], ["Ga", 0.1674, 0.843, 0.9993], ["Ga", 0.9997, 0.0037, 0.0019], ["Ga", 0.172, 0.3365, 0.9991], ["Ga", 0.3376, 0.6667, 0.9981], ["Ga", 0.3324, 0.1685, 0.0028], ["Ga", 0.5012, 0.4969, 0.9971], ["Ga", 0.6681, 0.8338, 0.0017], ["Ga", 0.4958, 0.9979, 0.9985], ["Ga", 0.6642, 0.3361, 0.0011], ["Ga", 0.8379, 0.6727, 0.999], ["Ga", 0.8334, 0.1657, 0.9989], ["N", 0.1702, 0.672, 0.0117], ["N", 0.3348, 0.0009, 0.0148], ["N", 0.1654, 0.1706, 0.0147], ["N", 0.3381, 0.5033, 0.0134], ["N", 0.4994, 0.8342, 0.0134], ["N", 0.4992, 0.3358, 0.0152], ["N", 0.6675, 0.6645, 0.0126], ["N", 0.832, 0.0022, 0.0152], ["N", 0.6657, 0.167, 0.0121], ["N", 0.8361, 0.5047, 0.014], ["N", 0.0011, 0.8364, 0.0149], ["N", 0.0014, 0.3343, 0.013], ["Ga", 0.1695, 0.6696, 0.0557], ["Ga", 0.334, 0.0001, 0.0562], ["Ga", 0.1664, 0.1673, 0.0563], ["Ga", 0.335, 0.5006, 0.0552], ["Ga", 0.4998, 0.8337, 0.0555], ["Ga", 0.4995, 0.3345, 0.0563], ["Ga", 0.6662, 0.6653, 0.0552], ["Ga", 0.8331, 0.0001, 0.0564], ["Ga", 0.666, 0.1659, 0.055], ["Ga", 0.8324, 0.5012, 0.0565], ["Ga", 0.0001, 0.8336, 0.0562], ["Ga", 0.0003, 0.3315, 0.0561], ["N", 0.0, 0.5, 0.0698], ["N", 0.1667, 0.8333, 0.0698], ["N", 0.0, 0.0, 0.0698], ["N", 0.1667, 0.3333, 0.0698], ["N", 0.3333, 0.6667, 0.0698], ["N", 0.3333, 0.1667, 0.0698], ["N", 0.5, 0.5, 0.0698], ["N", 0.6667, 0.8333, 0.0698], ["N", 0.5, 0.0, 0.0698], ["N", 0.6667, 0.3333, 0.0698], ["N", 0.8333, 0.6667, 0.0698], ["N", 0.8333, 0.1667, 0.0698], ["Ga", 0.0, 0.5, 0.1119], ["Ga", 0.1667, 0.8333, 0.1119], ["Ga", 0.0, 0.0, 0.1119], ["Ga", 0.1667, 0.3333, 0.1119], ["Ga", 0.3333, 0.6667, 0.1119], ["Ga", 0.3333, 0.1667, 0.1119], ["Ga", 0.5, 0.5, 0.1119], ["Ga", 0.6667, 0.8333, 0.1119], ["Ga", 0.5, 0.0, 0.1119], ["Ga", 0.6667, 0.3333, 0.1119], ["Ga", 0.8333, 0.6667, 0.1119], ["Ga", 0.8333, 0.1667, 0.1119], ["N", 0.1667, 0.6667, 0.1257], ["N", 0.3333, 1.0, 0.1257], ["N", 0.1667, 0.1667, 0.1257], ["N", 0.3333, 0.5, 0.1257], ["N", 0.5, 0.8333, 0.1257], ["N", 0.5, 0.3333, 0.1257], ["N", 0.6667, 0.6667, 0.1257], ["N", 0.8333, 1.0, 0.1257], ["N", 0.6667, 0.1667, 0.1257], ["N", 0.8333, 0.5, 0.1257], ["N", 0.0, 0.8333, 0.1257], ["N", 1.0, 0.3333, 0.1257], ["Ga", 0.1667, 0.6667, 0.1679], ["Ga", 0.3333, 1.0, 0.1679], ["Ga", 0.1667, 0.1667, 0.1679], ["Ga", 0.3333, 0.5, 0.1679], ["Ga", 0.5, 0.8333, 0.1679], ["Ga", 0.5, 0.3333, 0.1679], ["Ga", 0.6667, 0.6667, 0.1679], ["Ga", 0.8333, 1.0, 0.1679], ["Ga", 0.6667, 0.1667, 0.1679], ["Ga", 0.8333, 0.5, 0.1679], ["Ga", 0.0, 0.8333, 0.1679], ["Ga", 1.0, 0.3333, 0.1679], ["N", 0.0, 0.5, 0.1817], ["N", 0.1667, 0.8333, 0.1817], ["N", 0.0, 0.0, 0.1817], ["N", 0.1667, 0.3333, 0.1817], ["N", 0.3333, 0.6667, 0.1817], ["N", 0.3333, 0.1667, 0.1817], ["N", 0.5, 0.5, 0.1817], ["N", 0.6667, 0.8333, 0.1817], ["N", 0.5, 0.0, 0.1817], ["N", 0.6667, 0.3333, 0.1817], ["N", 0.8333, 0.6667, 0.1817], ["N", 0.8333, 0.1667, 0.1817], ["Ga", 0.0, 0.5, 0.2239], ["Ga", 0.1667, 0.8333, 0.2239], ["Ga", 0.0, 0.0, 0.2239], ["Ga", 0.1667, 0.3333, 0.2239], ["Ga", 0.3333, 0.6667, 0.2239], ["Ga", 0.3333, 0.1667, 0.2239], ["Ga", 0.5, 0.5, 0.2239], ["Ga", 0.6667, 0.8333, 0.2239], ["Ga", 0.5, 0.0, 0.2239], ["Ga", 0.6667, 0.3333, 0.2239], ["Ga", 0.8333, 0.6667, 0.2239], ["Ga", 0.8333, 0.1667, 0.2239], ["N", 0.1667, 0.6667, 0.2376], ["N", 0.3333, 1.0, 0.2376], ["N", 0.1667, 0.1667, 0.2376], ["N", 0.3333, 0.5, 0.2376], ["N", 0.5, 0.8333, 0.2376], ["N", 0.5, 0.3333, 0.2376], ["N", 0.6667, 0.6667, 0.2376], ["N", 0.8333, 1.0, 0.2376], ["N", 0.6667, 0.1667, 0.2376], ["N", 0.8333, 0.5, 0.2376], ["N", 0.0, 0.8333, 0.2376], ["N", 1.0, 0.3333, 0.2376], ["H", 0.3333, 1.0, 0.2596], ["H", 0.1667, 0.1667, 0.2596], ["H", 0.3333, 0.5, 0.2596], ["H", 0.5, 0.8333, 0.2596], ["H", 0.6667, 0.6667, 0.2596], ["H", 0.6667, 0.1667, 0.2596], ["H", 0.8333, 0.5, 0.2596], ["H", 0.0, 0.8333, 0.2596], ["H", 1.0, 0.3333, 0.2596], ["O", 0.673, 0.8254, 0.6961], ["O", 0.8391, 0.3593, 0.686], ["O", 0.8417, 0.1506, 0.9598], ["O", 0.509, 0.3401, 0.7553], ["O", 0.8781, 0.7134, 0.9601], ["O", 0.4021, 0.2439, 0.8026], ["Nb", 0.9495, 0.6583, 0.7268], ["O", 0.6667, 0.3867, 0.9645], ["N", 0.1086, 0.1827, 0.8067], ["O", 0.7828, 0.4265, 0.915], ["Nb", 0.9774, 0.0164, 0.7844], ["O", 0.8927, 0.9268, 0.9145], ["Ti", 0.8587, 0.4256, 0.7864], ["O", 0.8136, 0.6334, 0.6925], ["O", 0.5409, 0.2418, 0.8614], ["Ti", 0.244, 0.3982, 0.8618], ["Nb", 0.8142, 0.8009, 0.6698], ["O", 0.3406, 0.651, 0.6444], ["Nb", 0.0037, 0.8656, 0.9382], ["Ti", 0.2393, 0.136, 0.8248], ["Ti", 0.2576, 0.6389, 0.8835], ["O", 0.0025, 0.5213, 0.6427], ["O", 0.4836, 0.7873, 0.8116], ["O", 0.4194, 0.4317, 0.6412], ["O", 0.8229, 0.4973, 0.8571], ["O", 0.0323, 0.6377, 0.6898], ["O", 0.8171, 0.2532, 0.8702], ["O", 0.8109, 0.6954, 0.745], ["O", 0.0925, 0.9978, 0.7555], ["Ti", 0.1369, 0.3568, 0.7984], ["O", 0.0137, 0.7501, 0.9074], ["O", 0.3503, 0.6623, 0.9582], ["O", 0.6973, 0.3627, 0.6449], ["O", 0.2587, 0.837, 0.7977], ["O", 0.2659, 0.4004, 0.7655], ["O", 0.8408, 0.8396, 0.7986], ["Ti", 0.353, 0.0592, 0.9396], ["Ti", 0.1937, 0.9166, 0.7665], ["Ti", 0.56, 0.6095, 0.8867], ["O", 0.7439, 0.4914, 0.7945], ["O", 0.3282, 0.1659, 0.9642], ["O", 0.5143, 0.0372, 0.6434], ["Nb", 0.9782, 0.3159, 0.6711], ["O", 0.9817, 0.0004, 0.9629], ["Ti", 0.4572, 0.8309, 0.9308], ["O", 0.1982, 0.3681, 0.9605], ["O", 0.0151, 0.5449, 0.815], ["O", 0.8376, 0.2069, 0.6421], ["Ti", 0.4911, 0.637, 0.8264], ["Ti", 0.8545, 0.5232, 0.6648], ["O", 0.8315, 0.6614, 0.6419], ["Nb", 0.4267, 0.4112, 0.7795], ["O", 0.9138, 0.5036, 0.7466], ["Ti", 0.6482, 0.1814, 0.669], ["O", 0.1276, 0.965, 0.8072], ["N", 0.2615, 0.2367, 0.8611], ["Nb", 0.3317, 0.492, 0.9343], ["N", 0.3145, 0.8085, 0.9066], ["Nb", 0.7919, 0.9897, 0.9378], ["O", 0.4822, 0.6843, 0.9139], ["N", 0.7045, 0.5981, 0.904], ["Ti", 0.0874, 0.0637, 0.6825], ["Ti", 0.4919, 0.7381, 0.6757], ["O", 0.8209, 0.0572, 0.7995], ["Ti", 0.363, 0.1724, 0.8823], ["Ti", 0.1987, 0.6719, 0.6696], ["Ti", 0.0865, 0.7385, 0.8173], ["O", 0.3567, 0.7832, 0.6894], ["Ti", 0.7826, 0.6696, 0.7826], ["N", 0.3795, 0.5995, 0.8601], ["O", 0.9228, 0.9224, 0.7022], ["O", 0.9291, 0.0922, 0.7499], ["O", 0.0952, 0.3812, 0.8401], ["O", 0.4933, 0.4855, 0.9569], ["O", 0.299, 0.1162, 0.642], ["O", 0.035, 0.7849, 0.8523], ["N", 0.4835, 0.2167, 0.9175], ["O", 0.6376, 0.9659, 0.9168], ["O", 0.9802, 0.3302, 0.7796], ["Nb", 0.1821, 0.8551, 0.8801], ["O", 0.9629, 0.17, 0.6933], ["O", 0.2915, 0.0216, 0.8544], ["O", 0.132, 0.7909, 0.7371], ["O", 0.4339, 0.5755, 0.6901], ["O", 0.5243, 0.087, 0.8095], ["O", 0.6973, 0.0747, 0.69], ["O", 0.1638, 0.8842, 0.9608], ["O", 0.2307, 0.2532, 0.6862], ["O", 0.6308, 0.6541, 0.8493], ["O", 0.1262, 0.327, 0.6422], ["O", 0.7966, 0.3045, 0.82], ["Ti", 0.2962, 0.4163, 0.6681], ["O", 0.708, 0.2504, 0.768], ["Ti", 0.517, 0.1918, 0.7755], ["Ti", 0.9362, 0.4212, 0.8507], ["N", 0.2137, 0.4559, 0.9015], ["O", 0.2183, 0.8256, 0.6451], ["O", 0.652, 0.7841, 0.645], ["O", 0.4537, 0.9681, 0.9589], ["O", 0.6733, 0.8459, 0.9622], ["Ti", 0.8048, 0.1375, 0.7692], ["Nb", 0.6067, 0.4112, 0.9286], ["Nb", 0.6504, 0.1752, 0.8475], ["O", 0.3781, 0.0465, 0.7582], ["O", 0.494, 0.1532, 0.6872], ["O", 0.5503, 0.9839, 0.8553], ["O", 0.3404, 0.4451, 0.8178], ["N", 0.2206, 0.0109, 0.908], ["N", 0.9648, 0.9575, 0.649], ["Ti", 0.4208, 0.8963, 0.8246], ["O", 0.5709, 0.5958, 0.7883], ["O", 0.9844, 0.723, 0.7857], ["O", 0.1905, 0.9837, 0.6904], ["O", 0.2677, 0.7758, 0.8507], ["Ti", 0.7832, 0.0064, 0.7133], ["Ti", 0.3391, 0.0199, 0.6664], ["Ti", 0.8567, 0.5757, 0.8921], ["O", 0.6799, 0.0026, 0.7434], ["O", 0.4392, 0.4311, 0.9038], ["O", 0.0664, 0.5698, 0.8782], ["O", 0.1525, 0.48, 0.6833]]}, "definitions": "The barrier for holes is the channel's valence edge less the insulator's, and that for electrons is the insulator's conduction edge less the channel's. By our own rule, the glass's valence edge passes over one filled level for every 20 anions, which in oxides usually puts it 0.2 to 0.7 eV under the highest, and with nitrogen can put it further. Its conduction edge passes over up to as many empty levels that are spread over fewer than ten atoms.", "run_times": ["r²SCAN and HSE06 on the channel's crystal (4 atoms): 11 s on 16 vCPUs (Intel Xeon).", "melt, quench and vibrations of the glass with PET-MAD, 6 runs (101 atoms): 1,855 to 2,249 s each on 4 vCPUs (AMD EPYC).", "r²SCAN relaxation of the glass in the DFT code, 6 runs (101 atoms): 320 to 1,122 s each on 16 vCPUs (Intel Xeon).", "levels of the glass in the DFT code, once with HSE06 and twice with dielectric-dependent PBE0, 6 runs (101 atoms): 328 to 439 s each on 16 vCPUs (Intel Xeon).", "melt and quench of the insulator on the channel with PET-MAD, 10 runs (289 atoms): 892 to 1,860 s each on 16 vCPUs (AMD EPYC, Intel Xeon).", "r²SCAN relaxation of the stack in the DFT code, 10 runs (379 atoms): 463 to 1,381 s each on 16 vCPUs (Intel Xeon)."]}